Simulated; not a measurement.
{"film": "amorphous TiO₂", "guest": "Au", "charge": "+1", "method": "Plane-wave PAW DFT in our DFT code, at Γ, in fixed periodic cells with one added atom of the guest. Many starts were proposed by a learned potential, and r²SCAN found every structure here, with a cutoff of 330 eV, coarse grids and a held total spin. Energies are single points at those structures, with a free spin and the program's search for lower electronic states, in r²SCAN, r²SCAN+rVV10 and PBEsol at 570 eV, and in HSE06 and DD-PBE0 at 510 eV. (The cutoffs are smooth, and the program's warnings quote their upper ends, 10% higher.) Another method may prefer another site, spin or path than r²SCAN's. DD-PBE0 is PBE0 with 1/ε∞ of exact exchange, here 0.18. A full shell with a wide gap was tested for a magnetic state only in r²SCAN. There is no spin–orbit coupling, and no thermal or zero-point term. A cell's highest filled and lowest empty Kohn–Sham levels are given where they lie at the guest, shifted for its images, which can put them outside the gap.", "cells": "The film is modelled by 6 periodic cells, with no surface, which were chosen from 8 for a low energy and a wide gap. First the learned potential PET-MAD-S 1.6 quenched them from the melt at a median rate of about 50 K/ps, with springs to keep hot anions from pairing. r²SCAN, in an earlier build of our DFT code, then aged each by keeping whichever of over 100 local disturbances lowered it, and r²SCAN+rVV10 relaxed it to zero stress. This record uses 3 of them.", "check_against_measurements": "This film and charge haven't been checked. In the method's main check, which it missed, singly charged ions' barriers in SiO₂ and As₂Se₃ were about a quarter too low. Six looser comparisons were from 56% too low to 31% too high, and four disputed or doubtful measurements were missed by factors of 2 to 9.", "known_errors": "Cells' barriers scatter by a median 21% of their mean. A missed chain leaves a barrier too high, and a missed site too low. Searched twice as hard from another seed, 11 barriers under 2.8 eV moved by a mean of 7% (37% at worst). Higher ones are usually too high: 11 moved by a mean of 12% (39% at worst), mostly downwards. The RPA, at r²SCAN's structures, differed from 113 full shells' barriers by a mean of 4%, and VASP's r²SCAN from 14 barriers by 1%. In cells four times as large, 9 barriers at charge +1 moved by a mean of 1.4%, and 3 other saddles weren't found again. Real films have rarer and deeper traps, and other defects, than a few small cells do.", "film_alone": {"atoms_in_a_cell": {"O": 72, "Ti": 36}, "density_g_per_cm3": 3.83, "r²SCAN_permittivity_at_Γ_as_a_median_of_three_cells": {"static": 33.0, "optical": 5.44}, "gap_at_Γ_eV": {"r²SCAN": 3.01, "r²SCAN+rVV10": 3.01, "PBEsol": 2.63, "HSE06": 4.2, "DD-PBE0": 4.3}}, "definitions": "A cell's barrier is the highest top on the lowest chain of hops found that takes the guest from its lowest site to a site at least 10 Å away, and counts from the lowest site. The search, in r²SCAN, pulled the guest from the low sites in many directions, ran elastic bands between some of them, converged the saddles that mattered, and relaxed to both sides of each. The other methods were run only at the first site and r²SCAN's one or two highest tops, so they can miss their own highest. It's that atom's own barrier, with no field and no other defect. The charge is the whole cell's, and the barrier has no correction for its images. The film's strain energy is that of its atoms as they stand, with the guest taken away, over the untouched film. Its lasting change compares the last site with the first, each emptied and relaxed. Two of the film's atoms count as bonded up to 0.33 Å over their covalent radii's sum, unless both are Si, Ge, B or P and they share two or more N, O or C neighbours. A bond is listed as broken or made only if their distance also changes by over 0.5 Å, and a metal's contacts with metals, Si or Ge aren't listed.", "this_charge's_mean_energy_over_the_stablest_at_mid-gap_eV": {"r²SCAN": 0.0, "HSE06": 0.0}, "mean_barrier_eV": {"r²SCAN": 2.21, "r²SCAN+rVV10": 2.21, "PBEsol": 1.88, "HSE06": 2.34, "DD-PBE0": 2.27}, "methods_spread_percent_of_r²SCAN's": 21, "methods_agree_on_the_cells'_order": true, "rates": {"about": "log₁₀ of the rate a second of such a move, from each method's mean barrier, with an assumed prefactor of 10¹³ a second, no field, and the film and the charge unchanged. An error of 0.2 eV is 1.5 powers of ten at 400 °C.", "100 °C": {"r²SCAN": -16.8, "r²SCAN+rVV10": -16.8, "PBEsol": -12.4, "HSE06": -18.6, "DD-PBE0": -17.7, "r²SCAN's_slowest_and_fastest_cells": [-24.2, -11.0]}, "400 °C": {"r²SCAN": -3.5, "r²SCAN+rVV10": -3.5, "PBEsol": -1.1, "HSE06": -4.5, "DD-PBE0": -4.0, "r²SCAN's_slowest_and_fastest_cells": [-7.6, -0.3]}}, "by_cell": {"cell 1": {"search": "7 paths that a learned potential proposed, 281 pulls and 8 bands met 97 sites and 27 converged saddles, in 7,854 force calls, of which the last 3,695 gained little or nothing.", "barrier_eV": {"r²SCAN": 2.75, "r²SCAN+rVV10": 2.75, "PBEsol": 2.42, "HSE06": 3.19, "DD-PBE0": 2.98}, "r²SCAN": {"lowest_site": {"film's_bonds_changed": "none", "neighbours_Å": "O 1.99, O 2.00", "guest's_Bader_charge_e": 0.59, "cell's_moment_μB": 0, "highest_filled_level": {"over_the_film's_valence_edge_eV": 0.39, "share_on_the_guest": 0.61}, "film's_strain_energy_eV": 0.54, "atoms_within_3.6_Å_of_the_guest_xyz": "O 0.55 -0.45 1.86; O -0.47 0.17 -1.94; Ti -0.38 -1.63 -2.32; O 2.02 2.28 0.17; O -1.90 -0.25 2.39; O -2.71 1.46 0.55; O 2.22 -2.22 0.66; O 1.50 -1.98 -2.07; O -0.50 -3.03 -1.02; O -0.99 -2.72 1.49; O 2.88 0.32 -1.49; Ti 2.14 -1.39 2.28; Ti -0.22 0.16 3.45; Ti -1.45 1.62 -2.74"}, "highest_top": {"distance_from_the_lowest_site_Å": 4.7, "film's_bonds_changed_since_then": {"broken": {"Ti–O": 3}, "made": {"Ti–O": 2}}, "neighbours_Å": "O 2.03, O 2.08, O 2.38, Ti 2.55", "guest's_Bader_charge_e": 0.46, "cell's_moment_μB": 0, "highest_filled_level": {"over_the_film's_valence_edge_eV": 0.32, "share_on_the_guest": 0.32}, "film's_strain_energy_eV": 1.56, "atoms_within_3.6_Å_of_the_guest_xyz": "O 1.96 0.40 0.34; O -1.21 -1.69 -0.05; O -1.42 1.12 -1.55; Ti -0.53 -0.24 -2.49; Ti 1.58 -0.54 2.04; O -1.88 0.73 1.75; Ti -1.90 -1.20 1.60; O 0.97 1.35 2.21; O 0.35 -1.98 -2.12; O 0.01 -1.20 2.70; O -0.09 2.96 0.27; O 1.51 0.25 -2.61; Ti 1.84 2.44 0.47; Ti -1.61 2.46 1.47; Ti 3.09 0.29 -1.39; O 2.39 -2.17 1.39; Ti -1.07 -3.03 -1.48"}, "hops": [{"top_eV": 0.55, "top_is": "a site with next to no barrier beside it", "neighbours_at_the_top_Å": "O 2.03, O 2.15, O 2.48", "next_site_eV": 0.04, "neighbours_there_Å": "O 1.99, O 2.00", "guest_moves_Å": 0.0, "film's_largest_move_Å": 0.5, "lesser_sites_passed": 2}, {"top_eV": 2.75, "neighbours_at_the_top_Å": "O 2.03, O 2.08, O 2.38, Ti 2.55", "next_site_eV": 2.06, "neighbours_there_Å": "O 1.99, O 2.05, Ti 2.48, O 2.61, O 2.61, Ti 2.94", "guest_moves_Å": 5.4, "film's_largest_move_Å": 0.7, "lesser_sites_passed": 3}, {"top_eV": 2.62, "neighbours_at_the_top_Å": "O 2.04, O 2.29, O 2.29, O 2.49, Ti 2.54, Ti 2.70", "next_site_eV": 1.64, "neighbours_there_Å": "O 2.02, O 2.06", "guest_moves_Å": 3.5, "film's_largest_move_Å": 0.7, "lesser_sites_passed": 3}, {"top_eV": 2.32, "neighbours_at_the_top_Å": "O 2.17, O 2.18, O 2.41, O 2.44, Ti 2.60", "next_site_eV": 1.89, "neighbours_there_Å": "O 2.03, O 2.10, O 2.36, O 2.49", "guest_moves_Å": 2.6, "film's_largest_move_Å": 1.2, "lesser_sites_passed": 2}, {"top_eV": 2.71, "neighbours_at_the_top_Å": "O 2.04, O 2.31, O 2.33, O 2.51, Ti 2.67", "next_site_eV": 1.33, "neighbours_there_Å": "O 1.98, O 2.06, O 2.56", "guest_moves_Å": 3.5, "film's_largest_move_Å": 1.8, "lesser_sites_passed": 3}, {"top_eV": 2.37, "neighbours_at_the_top_Å": "O 1.97, O 2.01, Ti 2.45, O 2.46, O 2.50", "next_site_eV": 2.3, "neighbours_there_Å": "O 1.96, O 1.97, Ti 2.46, O 2.51, O 2.59", "guest_moves_Å": 1.9, "film's_largest_move_Å": 1.5, "lesser_sites_passed": 3}], "film's_bonds_changed_at_the_end": {"broken": {"Ti–O": 3}, "made": {"Ti–O": 1}}, "lasting_change_in_the_film_eV": 0.0}}, "cell 2": {"search": "217 pulls and 14 bands met 71 sites and 7 converged saddles, in 5,180 force calls, of which the last 3,898 gained little or nothing.", "barrier_eV": {"r²SCAN": 1.78, "r²SCAN+rVV10": 1.77, "PBEsol": 1.43, "HSE06": 1.76, "DD-PBE0": 1.76}, "r²SCAN": {"lowest_site": {"film's_bonds_changed": "none", "neighbours_Å": "O 2.02, O 2.06", "guest's_Bader_charge_e": 0.56, "cell's_moment_μB": 0, "highest_filled_level": {"over_the_film's_valence_edge_eV": 0.51, "share_on_the_guest": 0.59}, "film's_strain_energy_eV": 0.59, "atoms_within_3.6_Å_of_the_guest_xyz": "O 1.05 1.32 1.11; O -1.02 -1.09 -1.41; O -1.89 1.59 -1.13; Ti 2.59 0.08 1.04; O 2.37 -1.61 0.26; O 0.98 2.45 -1.28; O -2.41 1.35 1.72; Ti -2.74 0.00 -1.84; O -0.29 0.92 -3.16; O 1.37 -1.60 -2.58; Ti -1.70 -2.81 -0.99; O 1.88 -0.22 2.87; Ti 0.92 3.27 0.57; Ti -0.67 2.62 -2.33; O -2.49 -2.52 0.58; Ti -0.18 -0.94 -3.47"}, "highest_top": {"distance_from_the_lowest_site_Å": 2.7, "film's_bonds_changed_since_then": {"broken": {"Ti–O": 1}}, "neighbours_Å": "O 2.06, O 2.18, O 2.35, O 2.47", "guest's_Bader_charge_e": 0.57, "cell's_moment_μB": 0, "highest_filled_level": {"over_the_film's_valence_edge_eV": 0.6, "share_on_the_guest": 0.44}, "film's_strain_energy_eV": 1.18, "atoms_within_3.6_Å_of_the_guest_xyz": "O -1.85 -0.79 0.45; O 0.51 1.54 -1.45; O 2.23 -0.68 -0.35; O 0.67 -0.58 2.31; Ti -2.31 0.05 -1.30; O -0.80 -0.49 -2.48; Ti -1.16 -1.44 2.02; Ti 2.27 1.18 -0.98; O -2.19 1.68 -0.36; O 2.31 1.35 1.11; Ti 2.53 -0.39 1.81; O 2.24 0.37 -2.78"}, "hops": [{"top_eV": 1.78, "neighbours_at_the_top_Å": "O 2.06, O 2.18, O 2.35, O 2.47", "next_site_eV": 0.52, "neighbours_there_Å": "O 2.02, O 2.06", "guest_moves_Å": 5.0, "film's_largest_move_Å": 0.9, "lesser_sites_passed": 1}, {"top_eV": 1.66, "neighbours_at_the_top_Å": "O 2.00, O 2.08, O 2.54", "next_site_eV": 0.1, "neighbours_there_Å": "O 2.04, O 2.05", "guest_moves_Å": 4.1, "film's_largest_move_Å": 0.9, "lesser_sites_passed": 2}, {"top_eV": 0.73, "neighbours_at_the_top_Å": "O 2.40, O 2.56, O 2.60", "next_site_eV": 0.0, "neighbours_there_Å": "O 2.02, O 2.06", "guest_moves_Å": 4.1, "film's_largest_move_Å": 0.2, "lesser_sites_passed": 2}], "film's_bonds_changed_at_the_end": "none", "lasting_change_in_the_film_eV": 0.0}}, "cell 3": {"search": "4 paths that a learned potential proposed, 393 pulls and 11 bands met 144 sites and 35 converged saddles, in 10,493 force calls, of which the last 3,703 gained little or nothing.", "barrier_eV": {"r²SCAN": 2.11, "r²SCAN+rVV10": 2.11, "PBEsol": 1.79, "HSE06": 2.08, "DD-PBE0": 2.06}, "r²SCAN": {"lowest_site": {"film's_bonds_changed": "none", "neighbours_Å": "O 2.01, O 2.01, Ti 3.13", "guest's_Bader_charge_e": 0.49, "cell's_moment_μB": 0, "highest_filled_level": {"over_the_film's_valence_edge_eV": 0.38, "share_on_the_guest": 0.43}, "film's_strain_energy_eV": 0.92, "atoms_within_3.6_Å_of_the_guest_xyz": "O 0.72 -0.79 1.70; O -0.48 0.47 -1.89; Ti 1.28 -0.04 -2.41; O -2.33 -1.16 -0.94; O -0.42 -2.84 -0.14; O -1.90 -1.56 1.58; Ti -0.18 -2.44 1.70; O 2.41 1.66 0.60; Ti 2.41 0.12 1.82; O 0.50 3.02 -0.50; O -0.62 1.92 2.36; O 2.72 -0.57 -1.41; Ti 0.80 2.71 1.35; O 0.80 -1.83 -2.65; Ti -2.19 -0.20 -2.59; O -2.08 2.66 0.45; O 1.85 1.87 -2.43"}, "highest_top": {"distance_from_the_lowest_site_Å": 4.9, "film's_bonds_changed_since_then": "none", "neighbours_Å": "O 2.01, O 2.13, O 2.31, O 2.36, Ti 2.48", "guest's_Bader_charge_e": 0.52, "cell's_moment_μB": 0, "highest_filled_level": {"over_the_film's_valence_edge_eV": 0.37, "share_on_the_guest": 0.38}, "film's_strain_energy_eV": 1.43, "atoms_within_3.6_Å_of_the_guest_xyz": "O -0.75 -0.12 1.86; O 0.21 1.32 -1.66; O 0.54 -1.87 -1.24; O 2.33 0.28 0.16; Ti -0.88 2.28 -0.38; Ti -2.48 -0.45 1.09; O -2.50 1.23 0.05; O -1.44 -2.33 0.73; Ti 2.14 -1.88 -0.08; O 1.31 -1.96 1.72; Ti -1.12 -2.51 -1.16; O -2.36 -1.14 -1.43; Ti 2.06 2.00 -1.07; O -0.71 2.58 1.67; O 0.80 3.10 -0.09; Ti -0.39 -1.73 2.74"}, "hops": [{"top_eV": 1.95, "neighbours_at_the_top_Å": "O 2.08, O 2.16, O 2.42, O 2.57, O 2.61, Ti 2.72", "next_site_eV": 1.22, "neighbours_there_Å": "O 1.97, O 1.97, O 2.60", "guest_moves_Å": 2.6, "film's_largest_move_Å": 0.9}, {"top_eV": 1.88, "neighbours_at_the_top_Å": "O 2.03, O 2.11, O 2.20, O 2.55", "next_site_eV": 1.45, "neighbours_there_Å": "O 1.98, O 2.00, O 2.23", "guest_moves_Å": 2.7, "film's_largest_move_Å": 1.3, "lesser_sites_passed": 2}, {"top_eV": 1.94, "neighbours_at_the_top_Å": "O 1.99, O 2.07, O 2.29, O 2.61", "next_site_eV": 1.6, "neighbours_there_Å": "O 1.96, O 1.96", "guest_moves_Å": 1.1, "film's_largest_move_Å": 0.7}, {"top_eV": 2.11, "neighbours_at_the_top_Å": "O 2.01, O 2.13, O 2.31, O 2.36, Ti 2.48", "next_site_eV": 1.43, "neighbours_there_Å": "O 1.95, O 2.00, O 2.50, Ti 2.76", "guest_moves_Å": 2.5, "film's_largest_move_Å": 0.8, "lesser_sites_passed": 1}, {"top_eV": 2.06, "neighbours_at_the_top_Å": "O 2.19, O 2.20, O 2.27, O 2.60", "next_site_eV": 0.43, "neighbours_there_Å": "O 1.99, O 2.04, Ti 2.88", "guest_moves_Å": 5.7, "film's_largest_move_Å": 0.6, "lesser_sites_passed": 4}, {"top_eV": 2.08, "neighbours_at_the_top_Å": "O 1.99, O 2.21, O 2.26, O 2.55", "next_site_eV": 1.61, "neighbours_there_Å": "O 1.98, O 2.01", "guest_moves_Å": 2.6, "film's_largest_move_Å": 1.0, "lesser_sites_passed": 3}], "film's_bonds_changed_at_the_end": {"broken": {"Ti–O": 2}, "made": {"Ti–O": 1}}, "lasting_change_in_the_film_eV": 0.1}}}, "run_times": ["further relaxations at one charge, in r²SCAN at the searches' cutoff, in our DFT code, 3 runs (109 atoms): 64 to 114 s each on one H100.", "a stretch of the search for hops, in r²SCAN at the searches' cutoff, in our DFT code, 5 runs (109 atoms): 346 to 703 s each on one H100.", "searches for saddles and their ends with a learned potential, and not DFT, 4 runs (109 atoms): 398 to 472 s each on one shared H100.", "saddles from proposed paths, in r²SCAN at the searches' cutoff, in our DFT code, 2 runs (109 atoms): 88 to 107 s each on one H100.", "single points in r²SCAN, with the search for lower states, in our DFT code, 9 runs (108 to 109 atoms): 93 to 813 s each on 8 vCPUs (AMD EPYC 9755).", "single points in r²SCAN, then r²SCAN+rVV10, then PBEsol, with the search for lower states, in our DFT code, 9 runs (109 atoms): 146 to 208 s each on 8 vCPUs (AMD EPYC 9755).", "single points in HSE06, then DD-PBE0, with the search for lower states, in our DFT code, 9 runs (109 atoms): 16 to 27 s each on one H100.", "relaxations of the film with the guest taken out, in r²SCAN at the searches' cutoff, in our DFT code, 3 runs (108 atoms): 165 to 327 s each on 4 vCPUs (AMD EPYC 9755).", "bands that could complete a lower chain, in r²SCAN at the searches' cutoff, in our DFT code, 2 runs (109 atoms): 22 to 50 s each on one H100."]}